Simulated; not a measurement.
{"formula": "MnCoGe", "space_group": "Pnma", "property": "dilute substitutional solute", "of": {"solute": "Sn"}, "method": {"name": "r²SCAN supercell, relaxed in a fixed cell and corrected for its strain", "program": "dft", "known_error": "In pure non-magnetic metals, plain r²SCAN missed 22 measured heats of solution by 0.13 eV on average and up to 0.5, 32 changes of volume by 0.6 Å³ and up to 3.8, with transition metals' the worst, and 18 bindings with a vacancy by 0.07 eV and up to 0.2, and all three heats at saturation were 0.3 to 0.7 eV too high; no compound was checked; no magnet was checked in this functional."}, "notes": ["One atom of Sn took the place of one of Ge or Mn or Co in a ferromagnetic supercell of 72 atoms that repeats every 9.8 Å, and the atoms were relaxed in the fixed cell. Each of three unlike sites was calculated.", "The remaining notes are on the crystal's structure and ground state.", "A real form can lie above another if it is made at high pressure or temperature. DFT can also misrank two forms, as r²SCAN puts rutile above anatase, and hcp Co above bcc.", "r²SCAN puts the magnetic metals Cr, Fe and Co too low in energy beside many of their compounds, so one that has been made can seem unstable, most of all where that element is among its competing phases.", "r²SCAN can give a metal moments that are too large, or that the real one lacks, and can choose the wrong order.", "r²SCAN's large moments on Mn made several metals' volumes over 5% too large in our tests."], "structure": {"cell": {"a": 5.903, "b": 3.828, "c": 6.89}, "sites": [["Mn", "4c", 0.0147, 0.25, 0.194], ["Co", "4c", 0.161, 0.25, 0.558], ["Ge", "4c", 0.2707, 0.25, 0.882]], "relaxed_in": "r²SCAN", "starting_structure": "a calculated one from the Materials Project"}, "values": {"replaces": "Ge", "heat_of_solution_from_its_element_eV": 1.19, "chemical_potential_of_the_replaced_atom_for_that_heat_from_its_element_eV": 0.0, "heat_of_solution_at_saturation_eV": 1.19, "change_of_volume_Å3_per_solute_atom": 8.0}, "ground_state": {"method": "r²SCAN", "program": "dft", "energy_above_hull_meV_per_atom": 21, "magnetic_order": "ferromagnetic"}, "notes_on_the_results": {"notes": ["Its heat of solution on Ge is 1.19 eV, counted from grey Sn (space group Fd-3m). That is for the growth of the host that favours the solute most, with a chemical potential, counted from the element at 0 K, of 0.00 eV for Ge, in equilibrium with elemental Ge. The heat would be 2.05 eV on Mn and 2.65 eV on Co, in the growth that favours each. None of the compounds of Sn that were calculated would form first in that growth, so the heat at saturation is the same. The higher the heat at saturation, the less dissolves. r²SCAN puts grey tin about 0.1 eV too low beside the metal, which raises a heat that is counted from it.", "With the Sn on Ge, relaxing moves the nearest atoms: 4 Co by 0.12 Å outwards on average; 5 Mn by 0.04 to 0.19 Å outwards. The Sn ends 0.12 Å off the site, and as nearest neighbours has 4 Co at 2.43 to 2.52 Å and 5 Mn at 2.69 to 2.76 Å. By the cell's stress and the host's bulk modulus, each atom of Sn would swell the crystal by 8.0 Å³, or 62% of a mean atom's volume. For the fixed cell's strain, 0.02 eV has been taken off its energy there. For a large misfit, larger cells changed the heats by up to 0.2 eV in our three tests, and may change them by more. The Sn has next to no moment. It leaves the crystal's net moment as it is.", "On Mn the Sn would change the volume by +10.8 Å³, and has 6 Co at 2.67 to 2.90 Å, 5 Ge at 2.72 to 2.79 Å and 4 Mn at 3.06 to 3.21 Å. On Co it would change the volume by +22.2 Å³, and has 4 Ge at 2.58 to 2.68 Å, 2 Co at 2.66 to 2.69 Å and 6 Mn at 2.83 to 3.02 Å.", "No site between the atoms was calculated. Each cell was relaxed again after the Sn had been pushed 0.3 Å off its place, so that no symmetry could hold it. That gained no more than 0.02 eV. A lower form may still have been missed. Zero-point motion and the entropy of vibrations are left out.", "The remaining notes are on the crystal's structure and ground state.", "The crystal lies 21 meV per atom above another structure of this formula, one built by analogy with a form of MnRhGe, in space group Ima2."]}, "run_times": {"this_property": ["Choice of a supercell: 2 s on 16 vCPUs (Intel Xeon).", "r²SCAN single point (12 atoms, 960 k-points, spin-polarised): 2.5 min on 4 vCPUs (Intel Xeon 6975P-C).", "r²SCAN single point, 5 runs (spin-polarised): from 44 s (12 atoms, 960 k-points) to 17 min (72 atoms, 160 k-points) on 16 vCPUs (AMD EPYC), summing to 45 min.", "r²SCAN relaxation in a fixed cell, 9 runs (72 atoms, 18 k-points, spin-polarised): from 2.9 min (4 steps) to 5.0 min (7 steps) on 16 vCPUs (AMD EPYC), summing to 35 min.", "Together these used 22 vCPU-hours.", "Its runs, timed or not, include those on the perfect crystal, but not any shared ones behind its elements' energies and its competing phases."]}}